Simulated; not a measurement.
{"formula": "KMgCl3", "space_group": "P4/mbm", "property": "elastic stiffness", "method": {"name": "r²SCAN, from the stresses under strains of about 1% with the atoms relaxed, at 0 K", "program": "dft", "known_error": "In our tests of r²SCAN on semiconductors and insulators without moments, the bulk modulus was typically 6% from the measured one (167 crystals), and the shear modulus 4%, mostly too high (57)."}, "notes": ["The constants are the independent ones, in Voigt's notation, with x along a and y in the plane of a and b.", "The first three moduli are a polycrystal's, as Hill's means of Reuss's and Voigt's bounds, and they give the sound speeds and the Debye temperature. The hydrostatic bulk modulus is a single crystal's, in the limit of zero pressure. The minimum conductivity is Cahill's estimate of what vibrations alone would carry in the same solid fully disordered, at high temperature, and isn't the crystal's.", "An elastically stable crystal can still have unstable vibrations.", "The remaining notes are on the crystal's structure and ground state.", "The gap of a halide in r²SCAN is typically 25 to 35% too narrow, by our tests."], "caution": "The crystal's structure or ground state is in some doubt; see the notes after the results.", "values": {"bulk_modulus_GPa": 35.5, "shear_modulus_GPa": 20.0, "young_modulus_GPa": 50.5, "poisson_ratio": 0.26, "elastically_stable": true, "elastic_constants_GPa": {"C11": 56.4, "C12": 19.2, "C13": 26.4, "C33": 65.3, "C44": 21.4, "C66": 22.6}, "density_g_per_cm3": 2.33, "hydrostatic_bulk_modulus_GPa": 35.2, "bulk_modulus_bounds_GPa": [35.2, 35.8], "shear_modulus_bounds_GPa": [19.8, 20.2], "universal_anisotropy_index": 0.1, "bulk_over_shear_modulus": 1.78, "young_moduli_along_x_y_z_GPa": [44.1, 44.1, 46.9], "linear_compressibilities_along_x_y_z_per_TPa": [11.0, 11.0, 6.44], "longitudinal_sound_speed_km_per_s": 5.16, "transverse_sound_speed_km_per_s": 2.93, "mean_sound_speed_km_per_s": 3.25, "debye_temperature_K": 335, "minimum_lattice_thermal_conductivity_W_per_m_K": 0.73}, "measured": ["Measured on KMgCl3 (phase not stated): density 2.2 g/cm³."], "structure": {"cell": {"a": 6.912, "c": 5.058}, "sites": [["K", "2c", 0, 0.5, 0.5], ["Mg", "2a", 0, 0, 0], ["Cl", "2b", 0, 0, 0.5], ["Cl", "4g", 0.2006, 0.7006, 0]], "relaxed_in": "r²SCAN", "starting_structure": "a calculated one from the Materials Cloud three-dimensional crystals database, as copied in the data set Massive Atomic Diversity"}, "ground_state": {"method": "r²SCAN", "program": "dft", "energy_above_hull_meV_per_atom": 13, "magnetic_order": "none"}, "notes_on_the_results": {"notes": ["The remaining notes are on the crystal's structure and ground state.", "The crystal lies 13 meV per atom above another structure of this formula, one from Alexandria in space group Pnma."]}, "run_times": {"this_property": ["r²SCAN relaxation in a fixed cell for the elastic constants, 2 runs (10 atoms, 72 k-points, 3 steps): 7 to 9 s each on 16 vCPUs (AMD EPYC).", "r²SCAN relaxation in a fixed cell for the elastic constants, 3 runs (10 atoms, 72 k-points): from 12 s (1 step) to 19 s (3 steps) on 4 vCPUs (AMD EPYC), summing to 45 s.", "Together these used 7.3 vCPU-minutes."]}}